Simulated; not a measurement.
{"formula": "Sc5CoIn4", "space_group": "P4/mmm", "property": "magnetic ground state among collinear orders", "method": {"name": "r²SCAN", "program": "dft", "known_error": "On metals of V to Ni other than oxides and halides in our tests, it told rightly whether a magnet has a net moment or is an antiferromagnet in 82 of 96, made strong magnets' net moments 14% too large on average, and gave moments to 13 of 22 that have no magnetic order. Its competing phases and elements may have used any of our builds. Put on one zero, their energies agreed within 0.13 meV per atom in nine of ten, but about one magnetic run in fifty ended in another state."}, "notes": ["The moments are spins alone, and a site's is that within a sphere whose radius is about 0.4 of its atom's shortest bond.", "A label such as Sc1 counts that element's sites, in the structure's order.", "The polarisation is averaged over about 0.1 eV.", "Moments that are too large can reverse the polarisation's sign, as they do in iron.", "r²SCAN puts the magnetic metals Cr, Fe and Co too low in energy beside many of their compounds, so one that has been made can seem unstable, most of all where that element is among its competing phases.", "In our tests r²SCAN made most magnetic metals' net moments too large, a few by over half. A weak moment can be several times too large, and even a large one may not be real."], "caution": "Some of these results are doubtful; see the notes after them.", "values": {"magnetic_order": "ferrimagnetic", "kind_of_order_is_decided_in_this_method": false, "net_moment_μB_per_formula_unit": 0.16, "magnetisation_T": 0.009, "site_moments_μB": {"Sc1": 0.34, "Sc2": 0.34, "Sc3": 0.12, "Co": -1.58, "In2": -0.04}, "spin_polarisation_at_fermi_level_percent": 28, "list_of_orders": [{"order": "spins opposed in none of the Co–Co pairs at 3.24 Å, none at 4.58 Å and all at 20.08 Å", "energy_meV_per_magnetic_atom": -47}, {"order": "parallel spins on Co", "energy_meV_per_magnetic_atom": -38}, {"order": "parallel spins", "energy_meV_per_magnetic_atom": 0}, {"order": "spins opposed in half of the Co–Co pairs at 3.24 Å, half at 4.58 Å and none at 20.08 Å", "energy_meV_per_magnetic_atom": 61}, {"order": "spins opposed in all of the Co–Co pairs at 3.24 Å, none at 4.58 Å and all at 20.08 Å", "energy_meV_per_magnetic_atom": 122}]}, "structure": {"cell": {"a": 3.249, "c": 19.94}, "sites": [["Sc", "1a", 0, 0, 0], ["Sc", "2g", 0, 0, 0.2141], ["Sc", "2g", 0, 0, 0.4247], ["Co", "1d", 0.5, 0.5, 0.5], ["In", "2h", 0.5, 0.5, 0.1069], ["In", "2h", 0.5, 0.5, 0.3188]], "relaxed_in": "r²SCAN", "starting_structure": "a calculated one from the Alexandria database"}, "ground_state": {"method": "r²SCAN", "program": "dft", "energy_above_hull_meV_per_atom": 3}, "notes_on_the_results": {"notes": ["By their coarse meshes of k-points, the list's energies can be several meV off.", "The magnetic order is undecided, since the lowest states are too close to rank with confidence. The values are for one of them. The sites' moments are largely cancelled by an opposed spin that is spread over the other atoms and between them.", "This is the lowest state found from nine collinear starts. The list's distances and energies, per Co, are from rougher runs with fewer k-points, on the structure relaxed from parallel spins. With the two compared states relaxed and with the full k-points, the best other state whose large spins aren't parallel lies 0.2 meV per Co higher. The list leaves out further states, from +62 up."]}}